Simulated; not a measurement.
{"formula": "PdAg2Au2", "space_group": "P-1", "property": "Mössbauer parameters", "of": {"nucleus": "197Au"}, "method": {"name": "r²SCAN", "program": "dft", "known_error": "Those of linear gold(I) were 11 to 38% too small, and those of square-planar gold(III) up to 1.9 mm/s off, most of all where the measured one is near zero."}, "notes": ["Spin–orbit coupling is left out, which can move the gradients at and beside Au. In our tests it moved some heavy elements' by next to nothing, and Bi's in Bi₂Se₃ by over half."], "structure": {"cell": {"a": 4.974, "b": 5.535, "c": 6.874, "alpha": 105.91, "beta": 111.17, "gamma": 89.72}, "sites": [["Pd", "2i", 0.1826, 0.4452, 0.1962], ["Ag", "2i", 0.2153, 0.3492, 0.6], ["Ag", "2i", 0.4132, 0.7476, 0.9994], ["Au", "2i", 0.0161, 0.9439, 0.1979], ["Au", "2i", 0.3851, 0.8393, 0.5962]], "relaxed_in": "r²SCAN", "starting_structure": "a calculated one from the Alexandria database"}, "values": {"sites": {"Au1": {"isomer_shift_mm_per_s": null, "quadrupole_splitting_mm_per_s": -0.43, "Vzz_1e21_V_per_m2": -3.69, "asymmetry": 0.77, "Vzz_axis": "at 41° to its shortest bond (to Pd)"}, "Au2": {"isomer_shift_mm_per_s": null, "quadrupole_splitting_mm_per_s": -0.31, "Vzz_1e21_V_per_m2": -2.8, "asymmetry": 0.43, "Vzz_axis": "at 67° to its shortest bond (to Ag)"}}}, "ground_state": {"method": "r²SCAN", "program": "dft", "energy_above_hull_meV_per_atom": 17, "magnetic_order": "none"}, "notes_on_the_results": {"notes": ["The parameters are for atoms at rest. Velocities are for the γ ray of 77.3 keV. The splitting has the sign of eQVzz, for the ground level's tabulated quadrupole moment Q of +547 mb (Stone, IAEA, INDC(NDS)-0833, 2021). A site's number counts its element's sites in the structure's order.", "At Au1 the isomer shift comes out as +0.61 mm/s.", "At Au2 the isomer shift comes out as +0.66 mm/s.", "By Löwdin's projections in the DFT code, Au1's d orbitals hold 9.78 electrons, and dxy + dx²−y² − (dxz + dyz)/2 − dz² is 0.00, with z along the axis of Vzz; Au2's d orbitals hold 9.79 electrons, and dxy + dx²−y² − (dxz + dyz)/2 − dz² is 0.00, with z along the axis of Vzz. These counts move charge from anions to cations, so they compare only between sites with like neighbours, and to about 0.03 electron. A positive imbalance makes Vzz more positive, but uneven p orbitals, which aren't counted, often outweigh it.", "The isomer shift is against a source in Pt, from the density at the nucleus by a straight line that is fitted to the measured shifts of 12 sites. It misses those by nearly a fifth of their range, so the shift isn't given as a value."]}, "run_times": {"this_property": ["r²SCAN single point with electric field gradients (10 atoms, 2,520 k-points): 3.2 min on 16 vCPUs (Intel Xeon).", "r²SCAN single point with electric field gradients on a coarser k-mesh as a check (10 atoms, 1,188 k-points): 63 s on 16 vCPUs (Intel Xeon).", "r²SCAN single point (10 atoms, 560 k-points): 37 s on 16 vCPUs (AMD EPYC).", "Together these used 78 vCPU-minutes."]}}